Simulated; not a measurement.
{"formula": "Ba2Pd4In3Ga", "space_group": "P-4m2", "property": "electric field gradients and quadrupole couplings", "method": {"name": "r²SCAN", "program": "our DFT code", "known_error": "In our tests on 74 crystals, 83 quadrupole couplings of various elements lay typically 10% from the measured ones, and within 25% four times in five, though small ones can be far off."}, "notes": ["The gradients are for atoms at rest. Vzz is the tensor's principal value of largest size. A coupling is the size of eQVzz/h, for the isotope's tabulated quadrupole moment Q (Stone, IAEA, INDC(NDS)-0833, 2021). A site's number counts its element's sites in the structure's order.", "Spin–orbit coupling is left out, which can move the gradients at and beside In. In our tests it moved some heavy elements' by next to nothing, and Bi's in Bi₂Se₃ by over half."], "caution": "Some of these results are doubtful; see the notes after them.", "values": {"sites": {"Ba": {"Vzz_1e21_V_per_m2": -1.88, "asymmetry": 0.31, "isotope": "137Ba", "quadrupole_coupling_size_MHz": 10.7, "highest_NQR_line_MHz": 5.44}, "Pd1": {"Vzz_1e21_V_per_m2": 8.22, "asymmetry": 0.0, "isotope": "105Pd", "quadrupole_coupling_size_MHz": 131, "highest_NQR_line_MHz": 39.4}, "Pd2": {"Vzz_1e21_V_per_m2": 8.29, "asymmetry": 0.0, "isotope": "105Pd", "quadrupole_coupling_size_MHz": 132, "highest_NQR_line_MHz": 39.7}, "Pd3": {"Vzz_1e21_V_per_m2": -2.86, "asymmetry": 0.25, "isotope": "105Pd", "quadrupole_coupling_size_MHz": 45.7, "highest_NQR_line_MHz": 13.5}, "In1": {"Vzz_1e21_V_per_m2": 7.24, "asymmetry": 0.0, "isotope": "115In", "quadrupole_coupling_size_MHz": 135, "highest_NQR_line_MHz": 22.5}, "In2": {"Vzz_1e21_V_per_m2": -3.78, "asymmetry": 0.04, "isotope": "115In", "quadrupole_coupling_size_MHz": 70.7, "highest_NQR_line_MHz": 11.8}, "Ga": {"Vzz_1e21_V_per_m2": 3.07, "asymmetry": 0.0, "Vzz_axis": "along c", "isotope": "69Ga", "quadrupole_coupling_size_MHz": 12.7, "highest_NQR_line_MHz": 6.35}}}, "structure": {"cell": {"a": 4.81, "c": 10.374}, "sites": [["Ba", "2g", 0, 0.5, 0.2427], ["Pd", "1a", 0, 0, 0], ["Pd", "1b", 0.5, 0.5, 0], ["Pd", "2g", 0, 0.5, 0.6136], ["In", "1c", 0.5, 0.5, 0.5], ["In", "2g", 0, 0.5, 0.8784], ["Ga", "1d", 0, 0, 0.5]], "relaxed_in": "r²SCAN", "starting_structure": "a calculated one from the Alexandria database"}, "ground_state": {"method": "r²SCAN", "program": "our DFT code", "energy_above_hull_meV_per_atom": 59, "magnetic_order": "none"}, "notes_on_the_results": {"notes": ["By Löwdin's projections, Ga's p orbital along the axis of Vzz holds 0.62 electrons, and the two across it 0.69 each on average. These counts move charge from anions to cations, so they compare only between sites with like neighbours, and to about 0.03 electron. In our tests an imbalance of under 0.2 electron followed the gradient poorly.", "The gradient at Pd1, Pd2 and Pd3 is what is left of large parts that cancel. In our repeats of gradients over 0.3 × 10²¹ V/m² that passed our other checks, our DFT code's and VASP's sizes differed by over a quarter at 3 of 36 sites of Pd and 12 of 55 of Pt.", "At Ba, Pd1, Pd2, Pd3, In1 and In2, a coarser mesh of k-points may change the gradient by up to a quarter, or by 0.04 × 10²¹ V/m² where it is small."]}, "run_times": {"this_property": ["Our DFT code, r²SCAN single point with electric field gradients (10 atoms, 1,620 k-points): 30 s on 16 vCPUs (AMD EPYC).", "Our DFT code, r²SCAN single point with electric field gradients (10 atoms, 768 k-points): 47 s on 4 vCPUs (AMD EPYC).", "Our DFT code, r²SCAN single point (10 atoms, 384 k-points): 46 s on 4 vCPUs (AMD EPYC).", "Together these used 14 vCPU-minutes."]}}